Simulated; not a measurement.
{"formula": "Ba3Pb2(BO3)3Br", "space_group": "C222_1", "property": "large polarons", "method": {"name": "r²SCAN, by Fröhlich's model and Feynman's solution of it, from the band masses, the Born charges and the vibrations at Γ", "program": "dft", "known_error": "In our tests on six simple semiconductors and halides, the electrons' coupling lay within 20% of the value that follows from measurements in five (listed by Devreese, arXiv:cond-mat/0004497) and was half of it in CuCl (whose measured phonon we took from memory), and holes, edges of d or f bands and compounds of Pb, Bi or Po weren't tested."}, "notes": ["Spin–orbit coupling is left out. Where an edge is made of the levels of Pb or Br, other than s levels, it can change that carrier's mass severalfold, and the other values change with the mass.", "Masses are in electron masses, at the polar phonons' energy from each band edge, and α is the Fröhlich coupling. The model leaves out short-range forces, which can trap a carrier whatever its α.", "Here k is in the reciprocal vectors of the cell that is given.", "The remaining notes are on the crystal's structure and ground state.", "The gap in r²SCAN is typically 20 to 30% too narrow, by our tests.", "With spin–orbit coupling a gap in r²SCAN is usually too narrow, so it needn't be nearer the real one than the gap without."], "values": {"electron_frohlich_coupling": 6.53, "electron_polaron_binding_meV": null, "electron_polaron_mass_m_e": null, "hole_frohlich_coupling": 4.74, "hole_polaron_binding_meV": 187, "hole_polaron_mass_m_e": 4.4, "mean_longitudinal_polar_phonon_meV": 37}, "structure": {"cell": {"a": 10.576, "b": 14.161, "c": 8.139}, "sites": [["Ba", "4a", 0.2399, 0, 0], ["Ba", "4b", 0, 0.3481, 0.25], ["Ba", "4b", 0, 0.6485, 0.25], ["Pb", "8c", 0.1521, 0.1185, 0.4157], ["B", "4a", 0.619, 0, 0], ["B", "8c", 0.2121, 0.2179, 0.0422], ["O", "4a", 0.489, 0, 0], ["O", "8c", 0.139, 0.1622, 0.1439], ["O", "8c", 0.1636, 0.3033, 0.9892], ["O", "8c", 0.169, 0.3103, 0.4937], ["O", "8c", 0.1823, 0.4937, 0.8503], ["Br", "4b", 0, 0.9126, 0.25]], "relaxed_in": "r²SCAN", "starting_structure": "a calculated one from the Materials Project"}, "ground_state": {"method": "r²SCAN", "program": "dft", "energy_above_hull_meV_per_atom": 0, "magnetic_order": "none"}, "notes_on_the_results": {"notes": ["ε∞ is 3.68 and ε₀ is 15.5, and 1/ε∞ − 1/ε₀, as a mean over directions, is 0.205. The longitudinal polar modes that screen most lie between 16 and 156 meV. One mean stands for them only roughly.", "Electrons, at a point near k = (0.57, 0, 0): the conductivity mass is 2.1, and α uses ⟨√m⟩² = 2.5. Summed over the polar modes, α is 6.53, and with a mean phonon of 38 meV the length √(ħ/2mω) is 6.4 Å. The polaron is bound by 279 meV, and its mass is 110. With the band's anisotropy, the coupling is taken to add to the polaron's mass as α = 8.71 would in a round band. By direction and band, the masses run from about 0.97 to 8.0 or more, so one mass stands for them only roughly. The polaron's binding and mass count as no value, since so strongly coupled a carrier may well trap itself and hop, which a large polaron's model doesn't describe. At Γ the conduction bands are within 0.05 eV of this edge, which a parabola with that conductivity mass wouldn't be, so the electrons' values are rough.", "Holes, at Γ: the conductivity mass is 1.2, and α uses ⟨√m⟩² = 1.2. Summed over the polar modes, α is 4.74, and with a mean phonon of 37 meV the length √(ħ/2mω) is 9.1 Å. The polaron is bound by 187 meV, and its mass is 4.4."]}, "run_times": {"this_property": ["r²SCAN DFPT Γ-point phonons, permittivity and Born charges with their ground state (36 atoms, 3×3×3 k-mesh, further k-points of its own for the field's response): 5.1 min on 16 vCPUs (Intel Xeon).", "r²SCAN single point with band energies, 2 runs (36 atoms, 3×3×3 k-mesh): 55 s (bands at 56 k-points) and 2.1 min (bands at 99 k-points) on 16 vCPUs (Intel Xeon).", "r²SCAN single point with band energies (36 atoms, 3×3×3 k-mesh, bands at 1 k-point): 84 s on 4 vCPUs (Intel Xeon).", "Together these used 2.3 vCPU-hours."]}}